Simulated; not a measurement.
{"formula": "La2Ru3Sn5", "space_group": "Ibam", "property": "electric field gradients and quadrupole couplings", "method": {"name": "r²SCAN", "program": "dft", "known_error": "In our tests on 74 crystals, 83 quadrupole couplings of various elements lay typically 10% from the measured ones, and within 25% four times in five, though small ones can be far off."}, "notes": ["The gradients are for atoms at rest. Vzz is the tensor's principal value of largest size. A coupling is the size of eQVzz/h, for the isotope's tabulated quadrupole moment Q (Stone, IAEA, INDC(NDS)-0833, 2021). A site's number counts its element's sites in the structure's order.", "Spin–orbit coupling is left out, which can move the gradients at and beside Sn. In our tests it moved some heavy elements' by next to nothing, and Bi's in Bi₂Se₃ by over half."], "structure": {"cell": {"a": 10.688, "b": 13.44, "c": 6.266}, "sites": [["La", "8j", 0.2259, 0.3539, 0], ["Ru", "4a", 0, 0, 0.25], ["Ru", "8j", 0.0926, 0.6466, 0], ["Sn", "4b", 0.5, 0, 0.25], ["Sn", "8g", 0, 0.2099, 0.25], ["Sn", "8j", 0.1768, 0.0814, 0]], "relaxed_in": "r²SCAN", "starting_structure": "a guess, made by putting other elements into another crystal's structure, and relaxing or resizing it with learned potentials"}, "values": {"sites": {"La": {"Vzz_1e21_V_per_m2": 6.03, "asymmetry": 0.44, "Vzz_axis": "towards a neighbouring Sn", "isotope": "139La", "quadrupole_coupling_size_MHz": 30.0, "highest_NQR_line_MHz": 6.31}, "Ru1": {"Vzz_1e21_V_per_m2": 4.07, "asymmetry": 0.69, "isotope": "101Ru", "quadrupole_coupling_size_MHz": 45.2, "highest_NQR_line_MHz": 12.6}, "Ru2": {"Vzz_1e21_V_per_m2": -4.67, "asymmetry": 0.14, "isotope": "101Ru", "quadrupole_coupling_size_MHz": 51.9, "highest_NQR_line_MHz": 15.5}, "Sn1": {"Vzz_1e21_V_per_m2": -22.1, "asymmetry": 0.17}, "Sn2": {"Vzz_1e21_V_per_m2": 15.2, "asymmetry": 0.53}, "Sn3": {"Vzz_1e21_V_per_m2": -22.5, "asymmetry": 0.64}}}, "ground_state": {"method": "r²SCAN", "program": "dft", "energy_above_hull_meV_per_atom": 4, "magnetic_order": "none"}, "notes_on_the_results": {"notes": ["At Ru1, Ru2, Sn1, Sn2 and Sn3, a coarser mesh of k-points may change the gradient by up to a quarter, or by 0.04 × 10²¹ V/m² where it is small."]}, "run_times": {"this_property": ["r²SCAN single point with electric field gradients, 2 runs (20 atoms): 20 s (256 k-points) and 21 s (432 k-points) on 16 vCPUs (AMD EPYC)."]}}